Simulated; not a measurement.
{"formula": "Zr3Rh2PdZn3", "space_group": "P-62m", "property": "plasma frequency and Fermi velocity", "method": {"name": "r²SCAN", "program": "The DFT code and BoltzTraP2 26.3.1", "known_error": "In our tests on 28 metals, its plasma frequencies missed the measured ones by 13% in the median and were mostly too high, most of all in the magnets Fe and FeSn, at 1.7 and 2.6 times the measured."}, "notes": ["BoltzTraP2 interpolated the bands from 740 irreducible k-points. The sums over the Fermi surface are at 300 K, without spin–orbit coupling. The plasma frequency is Drude's, unscreened. All electrons are taken to have one mean free path λ, which isn't calculated. Correlations that make electrons heavier are left out."], "structure": {"cell": {"a": 7.17, "c": 3.416}, "sites": [["Zr", "3f", 0.407, 0, 0], ["Rh", "2d", "1/3", "2/3", 0.5], ["Pd", "1a", 0, 0, 0], ["Zn", "3g", 0.7342, 0, 0.5]], "relaxed_in": "r²SCAN", "starting_structure": "a calculated one from the Open Quantum Materials Database"}, "values": {"plasma_frequency_eV": 3.44, "rms_fermi_velocity_1e5_m_per_s": 3.43, "resistivity_times_mean_free_path_1e-16_ohm_m2": 15.4, "lowest_plasma_frequency_eV": 2.88, "highest_plasma_frequency_eV": 4.35, "resistivity_times_mean_free_path_along_best_axis_1e-16_ohm_m2": 9.94, "resistivity_times_mean_free_path_along_worst_axis_1e-16_ohm_m2": 21.2}, "ground_state": {"method": "r²SCAN", "program": "dft", "energy_above_hull_meV_per_atom": 8, "magnetic_order": "none"}, "notes_on_the_results": {"notes": ["The plasma frequency is 2.88 eV in the ab plane and 4.35 along c, with a root mean square of 3.44. On their own k-mesh, these sums have 0.65 states per eV and atom at the Fermi level.", "The resistivity times λ is 21.2 × 10⁻¹⁶ Ω m² in the ab plane and 9.94 along c, with a harmonic mean of 15.4."]}, "run_times": {"this_property": ["r²SCAN single point with band energies, 2 runs (9 atoms, 432 k-points): 21 s (bands at 64 k-points) and 29 s (bands at 120 k-points) on 4 vCPUs (AMD EPYC).", "r²SCAN single point with band energies, 5 runs (9 atoms, 432 k-points): from 13 s (bands at 294 k-points) to 27 s (bands at 740 k-points) on 16 vCPUs (AMD EPYC), summing to 94 s.", "BoltzTraP2, band interpolation and Boltzmann transport, 4 runs (9 atoms, 7 bands): from 4 s (120 irreducible k-points) to 8 s (740 irreducible k-points) on 4 vCPUs (AMD EPYC), summing to 22 s.", "Together these used 30 vCPU-minutes."]}}